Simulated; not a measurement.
{"series": "surface segregation, as the dopant changes (its sublattice: cation sites; crystal: GaN; face: (11-20); cover: none)", "what_changes": "the dopant", "about": "These values are gathered from the members' own records, and the series may have further members that aren't given here. A pair of members is compared in the methods that have both. The methods disagree on it if two put it in opposite orders, each by more than any stated margin, and it's otherwise too close to tell if one is within that margin. Signs are counted likewise. A percentage is null where the mean size is within the margin. Agreement between methods doesn't show that they're right.", "quantities": [{"quantity": "the segregation energy from a deep layer to the lowest site in the outermost layer of the atoms that it replaces, with any cover left in place, in eV", "methods_and_checks": ["Plane-wave PAW DFT on slabs in the DFT code, with no zero-point terms. The structures were relaxed with r²SCAN+rVV10, and any other method is a single point on those. This sort of step missed our check against measurements. Against 6 measured segregation enthalpies on Si(001) and Ge(001), r²SCAN+rVV10 was off by 0.29 eV on average (53% of their mean size), and too low in 4. On the same structures the error was 0.30 eV (53%) in HSE06-D3(BJ), 0.26 eV (47%) in rev-vdW-DF2, 0.28 eV (51%) in RPBE. Of 9 differences over 0.3 eV between those cases, r²SCAN+rVV10 had the right sign in 8, and was off by 0.39 eV (72%) on average. The references are all one laboratory's, from growth that may not have reached equilibrium, and no compound was checked. RPBE has no dispersion term, so can put a state that dispersion binds, as it does a large adsorbed molecule, far too high. The methods' agreement is therefore also counted without it. "], "members": [{"member": "Al", "r²SCAN+rVV10": 0.29, "HSE06-D3(BJ)": 0.31, "rev-vdW-DF2": 0.34, "RPBE": 0.39, "ωB97M-V": 0.26}, {"member": "B", "r²SCAN+rVV10": -2.12, "HSE06-D3(BJ)": -2.23, "rev-vdW-DF2": -1.86, "RPBE": -1.84, "ωB97M-V": -2.19}, {"member": "Be", "note": "Its own record lists a doubt. The program warned of one of its states in HSE06-D3(BJ).", "r²SCAN+rVV10": -1.11, "HSE06-D3(BJ)": -1.64, "rev-vdW-DF2": -0.73, "RPBE": -0.67}, {"member": "Ca", "note": "Its own record lists a doubt.", "r²SCAN+rVV10": -2.63, "HSE06-D3(BJ)": -2.69, "rev-vdW-DF2": -2.31, "RPBE": -2.35}, {"member": "Ge", "note": "Its own record lists a doubt. Its deep reference's carrier is trapped far from the dopant, so the value depends on that depth.", "r²SCAN+rVV10": -1.4, "HSE06-D3(BJ)": -1.46, "rev-vdW-DF2": -1.21, "RPBE": -1.17}, {"member": "In", "r²SCAN+rVV10": -0.28, "HSE06-D3(BJ)": -0.21, "rev-vdW-DF2": -0.36, "RPBE": -0.41, "ωB97M-V": -0.19}, {"member": "Mg", "note": "Its own record lists a doubt. The program warned of one of its states in HSE06-D3(BJ).", "r²SCAN+rVV10": -0.75, "HSE06-D3(BJ)": -1.13, "rev-vdW-DF2": -0.49, "RPBE": -0.42}, {"member": "Sc", "r²SCAN+rVV10": -0.69, "HSE06-D3(BJ)": -0.52, "rev-vdW-DF2": -0.65, "RPBE": -0.63, "ωB97M-V": -0.66}, {"member": "Si", "note": "Its own record lists a doubt. Its deep reference's carrier is trapped far from the dopant, so the value depends on that depth.", "r²SCAN+rVV10": -0.7, "HSE06-D3(BJ)": -0.74, "rev-vdW-DF2": -0.42, "RPBE": -0.4}, {"member": "Sn", "note": "Its own record lists a doubt. On a finer k-mesh, r²SCAN+rVV10 gives -1.88 eV. The program warned of one of its states in HSE06-D3(BJ).", "r²SCAN+rVV10": -2.03, "HSE06-D3(BJ)": -2.09, "rev-vdW-DF2": -1.76, "RPBE": -1.75}, {"member": "Y", "r²SCAN+rVV10": -1.75, "HSE06-D3(BJ)": -1.56, "rev-vdW-DF2": -1.68, "RPBE": -1.68, "ωB97M-V": -1.77}, {"member": "Zn", "note": "Its own record lists a doubt.", "r²SCAN+rVV10": -0.69, "HSE06-D3(BJ)": -1.07, "rev-vdW-DF2": -0.5, "RPBE": -0.52}], "agreement": {"margin": 0.03, "all methods but RPBE": {"on_each_member's_sign": {"agree": 12, "disagree": 0}, "on_each_pair's_order": {"agree": 59, "disagree": 5, "too_close_to_tell": 2}}, "all methods": {"on_each_member's_sign": {"agree": 12, "disagree": 0}, "on_each_pair's_order": {"agree": 56, "disagree": 6, "too_close_to_tell": 4}}, "HSE06-D3(BJ) against r²SCAN+rVV10": {"on_each_member's_sign": {"agree": 12, "disagree": 0}, "on_each_pair's_order": {"agree": 61, "disagree": 2, "too_close_to_tell": 3}, "mean_difference": -0.0975, "mean_absolute_difference_as_percent_of_the_mean_size": 14.3, "mean_absolute_difference_in_changes_between_members_as_percent_of_their_mean_size": 25.4}, "rev-vdW-DF2 against r²SCAN+rVV10": {"on_each_member's_sign": {"agree": 12, "disagree": 0}, "on_each_pair's_order": {"agree": 61, "disagree": 1, "too_close_to_tell": 4}, "mean_difference": 0.186, "mean_absolute_difference_as_percent_of_the_mean_size": 16.6, "mean_absolute_difference_in_changes_between_members_as_percent_of_their_mean_size": 15.9}, "ωB97M-V against r²SCAN+rVV10": {"on_each_member's_sign": {"agree": 5, "disagree": 0}, "on_each_pair's_order": {"agree": 10, "disagree": 0}, "mean_difference": 0.0, "mean_absolute_difference_as_percent_of_the_mean_size": 4.7, "mean_absolute_difference_in_changes_between_members_as_percent_of_their_mean_size": 6.0}, "RPBE against r²SCAN+rVV10": {"on_each_member's_sign": {"agree": 12, "disagree": 0}, "on_each_pair's_order": {"agree": 58, "disagree": 2, "too_close_to_tell": 6}, "mean_difference": 0.201, "mean_absolute_difference_as_percent_of_the_mean_size": 18.5, "mean_absolute_difference_in_changes_between_members_as_percent_of_their_mean_size": 17.6}}}, {"quantity": "the segregation energy from a deep layer to the lowest site in the second outermost layer of the atoms that it replaces, with any cover left in place, in eV", "methods_and_checks": ["Plane-wave PAW DFT on slabs in the DFT code, with no zero-point terms. The structures were relaxed with r²SCAN+rVV10, and any other method is a single point on those. This sort of step missed our check against measurements. Against 6 measured segregation enthalpies on Si(001) and Ge(001), r²SCAN+rVV10 was off by 0.29 eV on average (53% of their mean size), and too low in 4. On the same structures the error was 0.30 eV (53%) in HSE06-D3(BJ), 0.26 eV (47%) in rev-vdW-DF2, 0.28 eV (51%) in RPBE. Of 9 differences over 0.3 eV between those cases, r²SCAN+rVV10 had the right sign in 8, and was off by 0.39 eV (72%) on average. The references are all one laboratory's, from growth that may not have reached equilibrium, and no compound was checked. RPBE has no dispersion term, so can put a state that dispersion binds, as it does a large adsorbed molecule, far too high. The methods' agreement is therefore also counted without it. "], "members": [{"member": "Al", "r²SCAN+rVV10": -0.04, "HSE06-D3(BJ)": -0.04, "rev-vdW-DF2": -0.03, "RPBE": -0.01, "ωB97M-V": -0.05}, {"member": "B", "r²SCAN+rVV10": -0.37, "HSE06-D3(BJ)": -0.41, "rev-vdW-DF2": -0.36, "RPBE": -0.36, "ωB97M-V": -0.37}, {"member": "Be", "note": "Its own record lists a doubt. The program warned of one of its states in HSE06-D3(BJ).", "r²SCAN+rVV10": -0.41, "HSE06-D3(BJ)": -0.89, "rev-vdW-DF2": -0.18, "RPBE": -0.15}, {"member": "Ca", "note": "Its own record lists a doubt.", "r²SCAN+rVV10": -0.55, "HSE06-D3(BJ)": -0.65, "rev-vdW-DF2": -0.4, "RPBE": -0.42}, {"member": "Ge", "note": "Its own record lists a doubt. Its deep reference's carrier is trapped far from the dopant, so the value depends on that depth.", "r²SCAN+rVV10": -0.62, "HSE06-D3(BJ)": -0.68, "rev-vdW-DF2": -0.51, "RPBE": -0.51}, {"member": "In", "r²SCAN+rVV10": -0.05, "HSE06-D3(BJ)": -0.03, "rev-vdW-DF2": -0.06, "RPBE": -0.08, "ωB97M-V": -0.03}, {"member": "Mg", "note": "Its own record lists a doubt. The program warned of one of its states in HSE06-D3(BJ).", "r²SCAN+rVV10": -0.13, "HSE06-D3(BJ)": -0.58, "rev-vdW-DF2": 0.07, "RPBE": 0.11}, {"member": "Sc", "r²SCAN+rVV10": -0.11, "HSE06-D3(BJ)": -0.07, "rev-vdW-DF2": -0.1, "RPBE": -0.07, "ωB97M-V": -0.11}, {"member": "Si", "note": "Its own record lists a doubt. Its deep reference's carrier is trapped far from the dopant, so the value depends on that depth.", "r²SCAN+rVV10": -0.72, "HSE06-D3(BJ)": -0.77, "rev-vdW-DF2": -0.6, "RPBE": -0.59}, {"member": "Sn", "note": "Its own record lists a doubt. On a finer k-mesh, r²SCAN+rVV10 gives -0.44 eV. The program warned of one of its states in HSE06-D3(BJ).", "r²SCAN+rVV10": -0.58, "HSE06-D3(BJ)": -0.66, "rev-vdW-DF2": -0.38, "RPBE": -0.39}, {"member": "Y", "r²SCAN+rVV10": -0.27, "HSE06-D3(BJ)": -0.2, "rev-vdW-DF2": -0.26, "RPBE": -0.25, "ωB97M-V": -0.27}, {"member": "Zn", "note": "Its own record lists a doubt.", "r²SCAN+rVV10": -0.16, "HSE06-D3(BJ)": -0.48, "rev-vdW-DF2": -0.02, "RPBE": 0.01}], "agreement": {"margin": 0.03, "all methods but RPBE": {"on_each_member's_sign": {"agree": 8, "disagree": 1, "too_close_to_tell": 3}, "on_each_pair's_order": {"agree": 43, "disagree": 16, "too_close_to_tell": 7}}, "all methods": {"on_each_member's_sign": {"agree": 8, "disagree": 1, "too_close_to_tell": 3}, "on_each_pair's_order": {"agree": 42, "disagree": 16, "too_close_to_tell": 8}}, "HSE06-D3(BJ) against r²SCAN+rVV10": {"on_each_member's_sign": {"agree": 11, "disagree": 0, "too_close_to_tell": 1}, "on_each_pair's_order": {"agree": 51, "disagree": 8, "too_close_to_tell": 7}, "mean_difference": -0.121, "mean_absolute_difference_as_percent_of_the_mean_size": 42.6, "mean_absolute_difference_in_changes_between_members_as_percent_of_their_mean_size": 71.5}, "rev-vdW-DF2 against r²SCAN+rVV10": {"on_each_member's_sign": {"agree": 9, "disagree": 1, "too_close_to_tell": 2}, "on_each_pair's_order": {"agree": 54, "disagree": 6, "too_close_to_tell": 6}, "mean_difference": 0.0983, "mean_absolute_difference_as_percent_of_the_mean_size": 29.9, "mean_absolute_difference_in_changes_between_members_as_percent_of_their_mean_size": 36.0}, "ωB97M-V against r²SCAN+rVV10": {"on_each_member's_sign": {"agree": 4, "disagree": 0, "too_close_to_tell": 1}, "on_each_pair's_order": {"agree": 9, "disagree": 0, "too_close_to_tell": 1}, "mean_difference": 0.002, "mean_absolute_difference_as_percent_of_the_mean_size": 3.6, "mean_absolute_difference_in_changes_between_members_as_percent_of_their_mean_size": 6.8}, "RPBE against r²SCAN+rVV10": {"on_each_member's_sign": {"agree": 9, "disagree": 1, "too_close_to_tell": 2}, "on_each_pair's_order": {"agree": 53, "disagree": 6, "too_close_to_tell": 7}, "mean_difference": 0.108, "mean_absolute_difference_as_percent_of_the_mean_size": 33.9, "mean_absolute_difference_in_changes_between_members_as_percent_of_their_mean_size": 39.5}}}]}